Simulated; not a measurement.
{"series": "Wet etching by Cl₂, as an oxidant, with 3 further water molecules: Ga(OH)₂(H₂O) bound to an element of group V", "what_changes": "the group that leaves", "about": "These values are gathered from the members' own records, and the series may have further members that aren't given here. A pair of members is compared in the methods that have both. The methods disagree on it if two put it in opposite orders, each by more than any stated margin, and it's otherwise too close to tell if one is within that margin. Signs are counted likewise. A percentage is null where the mean size is within the margin. Agreement between methods doesn't show that they're right.", "quantities": [{"quantity": "the free-energy barrier at 25 °C, in kJ/mol, as the largest rise from the separate reactants, their complex or an intermediate", "methods_and_checks": ["Each cluster is a free molecule, whose name gives the bond that breaks after a dash, or as atoms 1 and 2 of its SMILES, and one step's rate isn't a film's etch rate. The functionals' values are def2-TZVPD single points by PySCF 2.15.1, in SMD water unless another continuum is named, on B3LYP-D4's structures, which a learned potential proposed, and with B3LYP-D4's vibrations. Any CCSD(T) is Psi4 1.11's DLPNO, with MP2's correction to the basis limit and ωB97M-V's solvation. The separate reactants are the cluster alone, and the etchant with its waters, each at 1 mol/L but for water, which is pure. Every method's barrier is along the path whose top is the lowest found by ωB97M-V, though it may start from a minimum beside that path, and every method's highest free energy is on that same path, which needn't be the lowest by the other methods. These calculations missed their check against measurements. ωB97M-V's barriers are 13 kJ/mol (17%) off on average for molecules in water, and order 49 of 53 clearly different pairs rightly, but its differences are about as far off as the measured ones are large. Against films' etch rates it's 27 kJ/mol (30%) off for Si, Ge and their compounds, and 44 (54%) too low for metals' oxides. It orders only 24 of 35 clear pairs of films rightly, and wrongly makes nitride faster than silica in dilute HF, and Ge slower than Si in H₂O₂.", "A metal starts with at most four neighbours here, fewer than it has in many solids, and so may react far more easily than its film. Its levels include its uptake of water, which is taken to be fast, so they aren't like for like with a nonmetal's. It can take up only the case's own few waters, which it shares with any second metal, so it may still have too few.", "The products' complex is the lowest oxidised form that was found, which may lie further steps beyond the last saddle."], "members": [{"member": "Ga(OH)₂(H₂O)–PH₂", "note": "Oxidation in several steps. Its record lists a doubt.", "ωB97M-V": 0.5, "PBE0-D3(BJ)": 4.7, "LC-ωPBE-D3(BJ)": 6.4, "ωB97M-V in C-PCM": 1.1}, {"member": "Ga(OH)₂(H₂O)–AsH₂", "note": "Oxidation in several steps. Its record lists a doubt.", "ωB97M-V": 9.3, "PBE0-D3(BJ)": 12.5, "r²SCAN-D4": 20.3, "LC-ωPBE-D3(BJ)": 9.4, "ωB97M-V in C-PCM": 10.9}]}, {"quantity": "the path's highest free energy above the separate reactants at 25 °C, in kJ/mol", "methods_and_checks": ["Each cluster is a free molecule, whose name gives the bond that breaks after a dash, or as atoms 1 and 2 of its SMILES, and one step's rate isn't a film's etch rate. The functionals' values are def2-TZVPD single points by PySCF 2.15.1, in SMD water unless another continuum is named, on B3LYP-D4's structures, which a learned potential proposed, and with B3LYP-D4's vibrations. Any CCSD(T) is Psi4 1.11's DLPNO, with MP2's correction to the basis limit and ωB97M-V's solvation. The separate reactants are the cluster alone, and the etchant with its waters, each at 1 mol/L but for water, which is pure. Every method's barrier is along the path whose top is the lowest found by ωB97M-V, though it may start from a minimum beside that path, and every method's highest free energy is on that same path, which needn't be the lowest by the other methods. These calculations missed their check against measurements. ωB97M-V's barriers are 13 kJ/mol (17%) off on average for molecules in water, and order 49 of 53 clearly different pairs rightly, but its differences are about as far off as the measured ones are large. Against films' etch rates it's 27 kJ/mol (30%) off for Si, Ge and their compounds, and 44 (54%) too low for metals' oxides. It orders only 24 of 35 clear pairs of films rightly, and wrongly makes nitride faster than silica in dilute HF, and Ge slower than Si in H₂O₂.", "A metal starts with at most four neighbours here, fewer than it has in many solids, and so may react far more easily than its film. Its levels include its uptake of water, which is taken to be fast, so they aren't like for like with a nonmetal's. It can take up only the case's own few waters, which it shares with any second metal, so it may still have too few.", "The products' complex is the lowest oxidised form that was found, which may lie further steps beyond the last saddle."], "members": [{"member": "Ga(OH)₂(H₂O)–PH₂", "ωB97M-V": 0.5, "PBE0-D3(BJ)": -4.0, "r²SCAN-D4": 2.9, "LC-ωPBE-D3(BJ)": -6.4, "ωB97M-V in C-PCM": -10.1}, {"member": "Ga(OH)₂(H₂O)–AsH₂", "ωB97M-V": 9.3, "PBE0-D3(BJ)": 4.6, "r²SCAN-D4": 13.5, "LC-ωPBE-D3(BJ)": 9.4, "ωB97M-V in C-PCM": -0.5}], "agreement": {"margin": 4.0, "all methods": {"on_each_member's_sign": {"agree": 0, "disagree": 0, "too_close_to_tell": 2}, "on_each_pair's_order": {"agree": 1, "disagree": 0}}, "PBE0-D3(BJ) against ωB97M-V": {"on_each_member's_sign": {"agree": 1, "disagree": 0, "too_close_to_tell": 1}, "on_each_pair's_order": {"agree": 1, "disagree": 0}, "mean_difference": -4.6, "mean_absolute_difference_as_percent_of_the_mean_size": 93.9, "mean_absolute_difference_in_changes_between_members_as_percent_of_their_mean_size": 2.3}, "r²SCAN-D4 against ωB97M-V": {"on_each_member's_sign": {"agree": 1, "disagree": 0, "too_close_to_tell": 1}, "on_each_pair's_order": {"agree": 1, "disagree": 0}, "mean_difference": 3.3, "mean_absolute_difference_as_percent_of_the_mean_size": 67.3, "mean_absolute_difference_in_changes_between_members_as_percent_of_their_mean_size": 20.5}, "LC-ωPBE-D3(BJ) against ωB97M-V": {"on_each_member's_sign": {"agree": 1, "disagree": 0, "too_close_to_tell": 1}, "on_each_pair's_order": {"agree": 1, "disagree": 0}, "mean_difference": -3.4, "mean_absolute_difference_as_percent_of_the_mean_size": 71.4, "mean_absolute_difference_in_changes_between_members_as_percent_of_their_mean_size": 79.5}, "ωB97M-V in C-PCM against ωB97M-V": {"on_each_member's_sign": {"agree": 0, "disagree": 0, "too_close_to_tell": 2}, "on_each_pair's_order": {"agree": 1, "disagree": 0}, "mean_difference": -10.2, "mean_absolute_difference_as_percent_of_the_mean_size": 208.2, "mean_absolute_difference_in_changes_between_members_as_percent_of_their_mean_size": 9.1}}}, {"quantity": "the free energy of the whole reaction with the neutral reagent, between separate molecules with no explicit water at 25 °C, in kJ/mol", "methods_and_checks": ["Each cluster is a free molecule, whose name gives the bond that breaks after a dash, or as atoms 1 and 2 of its SMILES, and one step's rate isn't a film's etch rate. The functionals' values are def2-TZVPD single points by PySCF 2.15.1, in SMD water unless another continuum is named, on B3LYP-D4's structures, which a learned potential proposed, and with B3LYP-D4's vibrations. Any CCSD(T) is Psi4 1.11's DLPNO, with MP2's correction to the basis limit and ωB97M-V's solvation. The separate reactants are the cluster alone, and the etchant with its waters, each at 1 mol/L but for water, which is pure.", "Against eight measured equilibria, ωB97M-V's net reactions are 28 kJ/mol (109%) too favourable for the four in which HF replaces a borate's OH, and 6 (47%) off on average for the rest."], "members": [{"member": "Ga(OH)₂(H₂O)–PH₂", "ωB97M-V": -270.4, "PBE0-D3(BJ)": -262.8, "r²SCAN-D4": -268.2, "LC-ωPBE-D3(BJ)": -271.1, "CCSD(T)": -267.2, "ωB97M-V in C-PCM": -268.5}, {"member": "Ga(OH)₂(H₂O)–AsH₂", "ωB97M-V": -279.2, "PBE0-D3(BJ)": -272.1, "r²SCAN-D4": -277.8, "LC-ωPBE-D3(BJ)": -280.0, "CCSD(T)": -276.3, "ωB97M-V in C-PCM": -268.5}], "agreement": {"margin": 4.0, "all methods": {"on_each_member's_sign": {"agree": 2, "disagree": 0}, "on_each_pair's_order": {"agree": 0, "disagree": 0, "too_close_to_tell": 1}}, "PBE0-D3(BJ) against ωB97M-V": {"on_each_member's_sign": {"agree": 2, "disagree": 0}, "on_each_pair's_order": {"agree": 1, "disagree": 0}, "mean_difference": 7.35, "mean_absolute_difference_as_percent_of_the_mean_size": 2.7, "mean_absolute_difference_in_changes_between_members_as_percent_of_their_mean_size": 5.7}, "r²SCAN-D4 against ωB97M-V": {"on_each_member's_sign": {"agree": 2, "disagree": 0}, "on_each_pair's_order": {"agree": 1, "disagree": 0}, "mean_difference": 1.8, "mean_absolute_difference_as_percent_of_the_mean_size": 0.7, "mean_absolute_difference_in_changes_between_members_as_percent_of_their_mean_size": 9.1}, "LC-ωPBE-D3(BJ) against ωB97M-V": {"on_each_member's_sign": {"agree": 2, "disagree": 0}, "on_each_pair's_order": {"agree": 1, "disagree": 0}, "mean_difference": -0.75, "mean_absolute_difference_as_percent_of_the_mean_size": 0.3, "mean_absolute_difference_in_changes_between_members_as_percent_of_their_mean_size": 1.1}, "CCSD(T) against ωB97M-V": {"on_each_member's_sign": {"agree": 2, "disagree": 0}, "on_each_pair's_order": {"agree": 1, "disagree": 0}, "mean_difference": 3.05, "mean_absolute_difference_as_percent_of_the_mean_size": 1.1, "mean_absolute_difference_in_changes_between_members_as_percent_of_their_mean_size": 3.4}, "ωB97M-V in C-PCM against ωB97M-V": {"on_each_member's_sign": {"agree": 2, "disagree": 0}, "on_each_pair's_order": {"agree": 0, "disagree": 0, "too_close_to_tell": 1}, "mean_difference": 6.3, "mean_absolute_difference_as_percent_of_the_mean_size": 2.3, "mean_absolute_difference_in_changes_between_members_as_percent_of_their_mean_size": 100.0}}}]}